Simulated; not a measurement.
{"formula": "Cu2CdSnSe4", "space_group": "I-42m", "property": "a U for most anions' p and metals' d shells, and the gap", "method": {"name": "ACBN0, starting from the crystal as relaxed in HSE06", "program": "Octopus 16.4; Quantum ESPRESSO 7.5", "run_in": "PBEsol+U by ACBN0", "as_run": ["Octopus calculated a U, less its J, for each shell below, from its own orbitals and occupations by ACBN0, self-consistently in PBEsol, without spin or spin–orbit coupling and with no atom moved."], "by_quantity": ["band gap: PBEsol with ACBN0's U's"], "in_general": "ACBN0 gives most anions' p shells and most metals' filled or filling d shells a U, from their Hartree–Fock energy, self-consistently in PBEsol without spin–orbit coupling. Its orbitals aren't orthogonalised, which can change gaps by 1 eV. A magnet starts from its ground state's order, and its orbitals' states aren't searched. On 67 crystals, four magnetic, our tests missed measured gaps by 0.5 eV on average, and by up to 2.4. Octopus calculates the U's and the bands, and Quantum ESPRESSO checks the gap with the same U's. Our own scripts read the gaps from them."}, "notes": ["Octopus calculated a U, less its J, for each shell below, from its own orbitals and occupations by ACBN0, self-consistently in PBEsol, without spin or spin–orbit coupling and with no atom moved.", "The band edges were sought on the k-mesh, and at the ground state's own edges and nearest valleys."], "structure": {"cell": {"a": 5.879, "c": 11.499}, "sites": [["Cu", "4d", 0, 0.5, 0.25], ["Cd", "2a", 0, 0, 0], ["Sn", "2b", 0, 0, 0.5], ["Se", "8i", 0.2423, 0.2423, 0.3626]], "relaxed_in": "HSE06", "starting_structure": "a measured one from the Crystallography Open Database"}, "values": {"band_gap_by_ACBN0_in_eV": 0.25, "mean_U_of_the_most_electronegative_anion's_p_shell_by_ACBN0_in_eV": 2.2}, "notes_on_the_results": {"notes": ["Hubbard U: Cd 4d 7.69, Cu 3d 5.52, Sn 4d 17.14 and Se 4p 2.22 eV. No other shell gets one. A state counts towards a U by its share on that shell, so the U is smaller, often by half, where the shell's band mixes with another.", "Band gap: those U's give 0.25 eV (Quantum ESPRESSO, which checks it, gives 0.27 eV). It is direct. In plain PBEsol, on the same structure, there is no gap."]}, "run_times": {"this_calculation": ["Octopus, PBEsol ACBN0 self-consistent DFT+U ground state with a second run without U (8 atoms, 32 k-points, 42×36×42 real-space grid): 23 min on 16 vCPUs (AMD EPYC)."]}}